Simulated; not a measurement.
{"formula": "Y3BiS6", "space_group": "P2_1/m", "property": "electric field gradients and quadrupole couplings", "method": {"name": "r²SCAN", "program": "dft", "known_error": "In our tests on 74 crystals, 83 quadrupole couplings of various elements lay typically 10% from the measured ones, and within 25% four times in five, though small ones can be far off."}, "notes": ["The gradients are for atoms at rest. Vzz is the tensor's principal value of largest size. A coupling is the size of eQVzz/h, for the isotope's tabulated quadrupole moment Q (Stone, IAEA, INDC(NDS)-0833, 2021, and for Bi arXiv:2503.19488). A site's number counts its element's sites in the structure's order. The gradients are calculated with harder PAW data than usual, which can change the gradients at elements other than Bi by about a tenth.", "Spin–orbit coupling is left out, which can move the gradients at and beside Bi. In our tests it moved some heavy elements' by next to nothing, and Bi's in Bi₂Se₃ by over half.", "The remaining notes are on the crystal's structure and ground state.", "Without spin–orbit coupling, the gap in r²SCAN of a compound of Pb, Bi or Po can be far wider than the real one, as it is in PbTe and Bi₂Te₃.", "With spin–orbit coupling a gap in r²SCAN is usually too narrow, so it needn't be nearer the real one than the gap without."], "caution": "Some of these results are doubtful; see the notes after them.", "values": {"sites": {"Y1": {"Vzz_1e21_V_per_m2": 3.01, "asymmetry": 0.21}, "Y2": {"Vzz_1e21_V_per_m2": 2.4, "asymmetry": 0.9}, "Y3": {"Vzz_1e21_V_per_m2": -4.96, "asymmetry": 0.33}, "Bi": {"Vzz_1e21_V_per_m2": -10.9, "asymmetry": 0.2, "Vzz_axis": "at 66° to its shortest bond (to S)", "isotope": "209Bi", "quadrupole_coupling_size_MHz": 111, "highest_NQR_line_MHz": 18.4}, "S1": {"Vzz_1e21_V_per_m2": 1.03, "asymmetry": 0.31, "isotope": "33S", "quadrupole_coupling_size_MHz": 1.72, "highest_NQR_line_MHz": 0.874}, "S2": {"Vzz_1e21_V_per_m2": 0.26, "asymmetry": 0.55, "isotope": "33S", "quadrupole_coupling_size_MHz": 0.433, "highest_NQR_line_MHz": 0.227}, "S3": {"Vzz_1e21_V_per_m2": -5.96, "asymmetry": 0.11, "isotope": "33S", "quadrupole_coupling_size_MHz": 10.0, "highest_NQR_line_MHz": 5.01}, "S4": {"Vzz_1e21_V_per_m2": -3.98, "asymmetry": 0.38, "isotope": "33S", "quadrupole_coupling_size_MHz": 6.68, "highest_NQR_line_MHz": 3.42}, "S5": {"Vzz_1e21_V_per_m2": 5.84, "asymmetry": 0.25, "isotope": "33S", "quadrupole_coupling_size_MHz": 9.81, "highest_NQR_line_MHz": 4.95}, "S6": {"Vzz_1e21_V_per_m2": -1.86, "asymmetry": 0.65, "isotope": "33S", "quadrupole_coupling_size_MHz": 3.12, "highest_NQR_line_MHz": 1.67}}}, "structure": {"cell": {"a": 11.159, "b": 4.013, "c": 11.349, "beta": 108.99}, "sites": [["Y", "2e", 0.0684, 0.25, 0.1665], ["Y", "2e", 0.3387, 0.25, 0.9179], ["Y", "2e", 0.8288, 0.25, 0.5026], ["Bi", "2e", 0.472, 0.25, 0.3146], ["S", "2e", 0.0188, 0.25, 0.3855], ["S", "2e", 0.1027, 0.25, 0.9366], ["S", "2e", 0.3868, 0.25, 0.5341], ["S", "2e", 0.581, 0.25, 0.9098], ["S", "2e", 0.6949, 0.25, 0.2535], ["S", "2e", 0.7668, 0.25, 0.7218]], "relaxed_in": "r²SCAN", "starting_structure": "a calculated one from the Alexandria database"}, "ground_state": {"method": "r²SCAN", "program": "dft", "energy_above_hull_meV_per_atom": 24, "magnetic_order": "none"}, "notes_on_the_results": {"notes": ["By Löwdin's projections, Bi's p orbital along the axis of Vzz holds 0.71 electrons, and the two across it 0.68 each on average. These counts move charge from anions to cations, so they compare only between sites with like neighbours, and to about 0.03 electron. In our tests an imbalance of under 0.2 electron followed the gradient poorly.", "Where the asymmetry is near 1, Vzz's sign and axis say little."]}, "run_times": {"this_property": ["r²SCAN single point with electric field gradients (20 atoms, 84 k-points, 800 eV cutoff): 24 s on 16 vCPUs (AMD EPYC).", "r²SCAN single point (20 atoms, 84 k-points): 10 s on 16 vCPUs (AMD EPYC).", "Together these used 9.1 vCPU-minutes."]}}